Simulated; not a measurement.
{"material": "amorphous Si₈₅O₉H₆ at 2.171 g/cm³", "nominal_atomic_percent": {"H": 6.0, "O": 9.0, "Si": 85.0}, "how_its_cells_were_made": "Learned potentials (NEPs) cooled 6 melts of about 102 atoms (starting temperature 2600 to 3100 K) at 6.2 to 25 K/ps, at the stated density. Of several coolings of each, the amorphous one of lowest energy was annealed by the learned potential PET-MAD. The amorphous ones were 4 from NEP89 and 2 from the NEP fitted to PBEsol. VASP, in r²SCAN+rVV10 without spin, then relaxed each glass's atoms at 0 K. Springs hindered gas molecules from forming while it was hot, and O from bonding to C or H. The density is an input. So fast a quench leaves far more dangling bonds than a real film has, and the composition may really crystallise or unmix.", "cell": "Number 2 of 6. One cell's values scatter about the glass's.", "atoms_in_the_cell": {"H": 6, "O": 10, "Si": 89}, "structure": {"method": "A learned potential's quench, last relaxed in r²SCAN+rVV10 by our DFT code.", "cubic_cell_side_angstrom": 12.68, "positions_angstrom": {"H": [[6.19, 8.18, 11.15], [0.13, 8.05, 12.36], [3.42, 10.22, 9.34], [0.94, 5.65, 0.02], [6.98, 2.32, 7.41], [4.64, 9.79, 7.29]], "O": [[0.99, 11.5, 0.24], [0.48, 10.46, 4.94], [3.91, 8.82, 5.11], [2.5, 9.24, 0.48], [4.91, 7.3, 7.05], [3.16, 11.51, 1.68], [12.4, 6.85, 4.05], [4.1, 8.79, 2.55], [3.65, 6.86, 0.84], [0.99, 10.07, 2.42]], "Si": [[4.35, 3.51, 11.83], [1.86, 8.0, 7.59], [7.39, 9.52, 1.54], [5.0, 0.19, 7.88], [11.7, 5.5, 9.06], [7.64, 12.55, 5.63], [0.72, 10.06, 8.23], [1.86, 1.15, 10.52], [7.85, 7.28, 0.93], [11.67, 2.25, 6.07], [7.75, 10.14, 8.96], [9.91, 4.16, 9.93], [5.41, 1.69, 10.89], [5.98, 0.42, 2.25], [8.0, 1.71, 1.97], [11.15, 9.42, 8.54], [8.26, 4.93, 8.43], [0.96, 0.62, 3.36], [10.43, 1.88, 10.02], [4.66, 2.24, 2.69], [2.29, 2.74, 8.79], [10.81, 7.49, 9.94], [4.19, 4.66, 5.39], [2.38, 2.07, 2.07], [6.89, 9.62, 3.87], [2.18, 2.64, 12.39], [9.56, 4.59, 12.41], [0.08, 10.97, 3.43], [4.91, 8.34, 3.91], [1.98, 0.56, 5.53], [5.2, 6.04, 3.74], [11.13, 6.31, 6.89], [3.79, 5.58, 1.93], [7.69, 8.18, 7.74], [9.75, 12.33, 4.76], [3.78, 0.1, 11.31], [7.31, 2.15, 5.96], [4.74, 2.4, 8.75], [0.7, 4.38, 11.95], [9.68, 1.71, 3.62], [0.52, 11.96, 9.8], [2.87, 6.27, 9.09], [1.86, 4.51, 5.12], [12.18, 4.1, 2.44], [9.84, 10.87, 9.88], [10.15, 6.67, 0.86], [1.2, 4.72, 9.66], [11.31, 12.67, 6.49], [1.91, 10.58, 1.19], [1.83, 4.28, 2.74], [7.27, 12.15, 7.85], [6.85, 6.85, 11.39], [4.51, 11.88, 0.75], [5.25, 3.92, 1.18], [7.25, 0.17, 11.3], [0.38, 6.45, 5.56], [9.07, 6.51, 4.2], [4.36, 11.35, 9.61], [5.14, 2.52, 4.99], [11.21, 0.05, 8.82], [9.88, 8.45, 6.84], [8.91, 0.4, 0.33], [9.14, 8.9, 4.58], [8.68, 0.41, 9.48], [1.31, 2.62, 6.56], [7.38, 5.79, 2.73], [5.95, 11.81, 4.24], [9.43, 3.04, 5.52], [7.65, 3.95, 1.25], [10.58, 10.29, 12.09], [9.22, 5.23, 6.19], [6.31, 10.7, 10.72], [11.16, 6.12, 3.13], [4.95, 5.49, 10.58], [3.88, 8.48, 0.96], [4.5, 5.73, 7.41], [8.44, 6.97, 9.59], [4.33, 0.31, 5.62], [3.96, 8.6, 6.73], [9.25, 10.91, 1.22], [10.38, 10.59, 3.31], [11.34, 8.08, 12.11], [12.36, 11.78, 11.96], [5.96, 4.47, 8.7], [5.59, 9.88, 0.12], [0.61, 11.43, 6.29], [11.49, 3.37, 0.28], [11.04, 1.14, 12.2], [11.94, 2.18, 3.71]]}}, "density": {"method": "It's an input.", "g_per_cm3": 2.17}, "pressure": {"method": "The static pressure at that density, in r²SCAN+rVV10 by our DFT code.", "known_error": "It was within 1.5 GPa of VASP's in 19 films. It depends on the quench, and isn't a prediction of a deposited film's stress.", "gpa": -1.4}, "thermal_conductivity": {"method": "Calculated by the harmonic theory of Allen and Feldman, in r²SCAN+rVV10 without spin, by our plane-wave PAW DFT code. That relaxed the cell's atoms again at its volume, to 0.003 eV/Å, and found its force constants by perturbation theory, at 500 eV and the k-point (¼, ¼, ¼). They were interpolated to 4×4×4 wavevectors, with the long-ranged forces of the Born charges. A mode's diffusivity sums its couplings to the others by the heat flux, and we gave that sum's delta function a Gaussian's standard deviation of 1.1 meV, which is four spacings of the lower half of the modes. The modes have Bose–Einstein statistics, and the structure is frozen at every temperature. Anharmonicity, the long free paths of sound waves, any electrons' heat and a film's interfaces are left out.", "known_error": "It failed its check, and can read far too low. For 17 films of silicon nitride, silicon and carbon at room temperature, it gave a median 0.7 of the measured value, and 0.4 to 1.0 for eight in ten. It told them apart no better than one constant does. Hydrogenated silicon came out at a third of the measured value, and a bulk diamond-like carbon at under a tenth. Three carbon films read 0.8 to 1.5 at room temperature, and 0.4 to 0.9 at 100 K.", "cautions": ["Some of these results are doubtful; see the notes after them."], "at_300_k_w_per_m_k": 0.646, "along_x_y_and_z_at_300_k_w_per_m_k": [0.697, 0.566, 0.674], "by_temperature_w_per_m_k": {"100 K": 0.394, "150 K": 0.513, "200 K": 0.581, "250 K": 0.621, "300 K": 0.646, "400 K": 0.673, "500 K": 0.687, "600 K": 0.695}, "notes_on_the_results": {"cautions": ["In this cell, halving or doubling the Gaussian changes the value at 100 K by 15%."]}}, "dielectric_response": {"method": "Perturbation theory in r²SCAN+rVV10 by our DFT code, on a shifted 2×2×2 mesh, with the ions' part from the harmonic modes at Γ. One soft mode can dominate that part in a cell.", "known_error": "These weren't checked against measurements, and defect levels in a quenched cell's gap can inflate them. In 16 cells the electronic constant was a median 7% above that of a method in VASP, and the static one 11%.", "electronic_dielectric_constant": 12.8, "static_dielectric_constant": 14.0, "mean_born_charges_e": {"H": -0.65, "O": -2.65, "Si": 0.34}}, "run_times": ["r²SCAN+rVV10 relaxation, perturbation theory with a field and Allen–Feldman sums in our DFT code (105 atoms): 2,095 s on 16 vCPUs (AMD EPYC)."]}